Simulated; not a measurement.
{"formula": "InB5O8(OH)2", "space_group": "C2", "property": "surface energy and band edges", "of": {"face": "(0 1 1)", "terminations": ["2 O, with BH at 0.26 Å beneath it as cut", "BO2, with O at 0.46 Å beneath it as cut"]}, "method": {"name": "r²SCAN on a slab", "program": "dft"}, "notes": ["The cut breaks 8.0 B–O (1.45 to 1.50 Å), 4.0 In–O (2.21 to 2.22 Å) and 2.0 H–O (1.06 Å) bonds per nm², for the two new faces together.", "The slab's two sides differ, so its energy and stress are their means, and any pair of numbers is in the order of the terminations.", "The slab is bare and stoichiometric. A learned potential (PET-OMat) chose its cut.", "The remaining notes are on the crystal's structure and ground state.", "The gap in r²SCAN is typically 20 to 30% too narrow, by our tests."], "caution": "Some of these results are doubtful; see the notes after them.", "structure": {"cell": {"a": 4.377, "b": 7.856, "c": 8.594, "beta": 104}, "sites": [["In", "2a", 0, 0.0009, 0], ["H", "4c", 0.2197, 0.4819, 0.4248], ["B", "2b", 0, 0.7451, 0.5], ["B", "4c", 0.0966, 0.6725, 0.2246], ["B", "4c", 0.1129, 0.343, 0.22], ["O", "4c", 0.1403, 0.646, 0.3953], ["O", "4c", 0.1831, 0.5116, 0.1558], ["O", "4c", 0.2289, 0.3207, 0.819], ["O", "4c", 0.2395, 0.7075, 0.8501], ["O", "4c", 0.2466, 0.8525, 0.6037]], "relaxed_in": "r²SCAN", "starting_structure": "a calculated one from the Materials Cloud three-dimensional crystals database, as copied in the data set Massive Atomic Diversity", "slab": {"atoms": 108, "thickness_A": 17.2, "surface_cell": {"a": 4.38, "b": 11.64, "gamma": 79.7}}}, "values": {"mean_surface_energy_J_per_m2": null, "ionisation_energy_eV": null, "electron_affinity_eV": null}, "ground_state": {"method": "r²SCAN", "program": "dft", "energy_above_hull_meV_per_atom": 0, "magnetic_order": "none"}, "notes_on_the_results": {"notes": ["As cut, the slab has an electric field inside, from a polar cut or from charge that passes between its sides, and it wasn't relaxed. Another termination of this face needn't have one. Such a field tilts a slab's levels, and makes its energy depend on its thickness. So its figures are unreliable, and none is given as a value."], "on_the_method": {"known_error": "None applies, since it gives no value."}}, "run_times": {"this_property": ["The learned potential PET-OMat, first guess at the structure, which DFT may not use (18 atoms): 14 s on 4 vCPUs (AMD EPYC).", "The learned potential PET-OMat, screening and relaxations of candidate slabs, 7 runs: from 3.3 min (at most 128 atoms, 1 face) to 19 min (at most 128 atoms, 12 faces) on 16 vCPUs (AMD EPYC), summing to 55 min.", "r²SCAN single point, 24 runs: from 11 s (36 atoms, 63 k-points) to 5.0 min (144 atoms, 52 k-points, cell with vacuum) on 16 vCPUs, summing to 37 min.", "r²SCAN single point, 6 runs (18 atoms): from 10 s to 17 s (both of those: 105 k-points) on 4 vCPUs (AMD EPYC), summing to 85 s.", "r²SCAN single point with band energies, 2 runs (18 atoms, bands at 1 k-point): 7 s (45 k-points) and 8 s (54 k-points) on 4 vCPUs (AMD EPYC).", "HSE06 single point with band energies (18 atoms, 45 k-points, bands at 4 k-points): 17 s on 16 vCPUs (AMD EPYC).", "Together these used 25 vCPU-hours.", "These runs were for 9 cuts of its faces together."]}}